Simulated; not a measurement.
{"formula": "Ba2Sr3CaMg2Si4O16", "space_group": "Pm", "property": "Bader charges", "method": {"name": "r²SCAN, with Bader's analysis of the density", "program": "our DFT code", "known_error": "In our tests on over 100 crystals, our DFT code's and VASP's mean charges of an element differed by 0.01 e in the median, and by about 0.3 e at most, in perchlorates, where our DFT code's match a calculation with all the electrons."}, "notes": ["A Bader charge is not an oxidation state: in a salt it's usually smaller, and in an alloy it also counts how the atoms share the space.", "Our own script averages the atoms' charges, and gives any maximum of the density on a bond between two like atoms of a non-metal or metalloid to those atoms.", "The remaining notes are on the crystal's structure and ground state.", "The gap in r²SCAN is typically 20 to 30% too narrow, by our tests."], "structure": {"cell": {"a": 6.969, "b": 5.479, "c": 9.485, "beta": 90}, "sites": [["Ba", "1a", 0, 0, 0], ["Ba", "1b", 0.0003, 0.5, 0.5001], ["Sr", "1a", 0.3411, 0, 0.668], ["Sr", "1a", 0.6612, 0, 0.3333], ["Sr", "1b", 0.341, 0.5, 0.1655], ["Ca", "1b", 0.6681, 0.5, 0.8341], ["Mg", "1a", 0.5004, 0, 0.9987], ["Mg", "1b", 0.5005, 0.5, 0.5017], ["Si", "1a", 0.23, 0, 0.3336], ["Si", "1a", 0.7723, 0, 0.669], ["Si", "1b", 0.2262, 0.5, 0.8332], ["Si", "1b", 0.7723, 0.5, 0.1644], ["O", "1a", 0.0004, 0, 0.3333], ["O", "1a", 0.0016, 0, 0.6675], ["O", "1a", 0.3249, 0, 0.1752], ["O", "1a", 0.6782, 0, 0.8271], ["O", "1b", 0.0016, 0.5, 0.1659], ["O", "1b", 0.3205, 0.5, 0.6749], ["O", "1b", 0.6776, 0.5, 0.3234], ["O", "1b", 0.9941, 0.5, 0.8336], ["O", "2c", 0.3216, 0.2628, 0.9121], ["O", "2c", 0.3242, 0.2375, 0.413], ["O", "2c", 0.6777, 0.2395, 0.5912], ["O", "2c", 0.6781, 0.2641, 0.0836]], "relaxed_in": "r²SCAN", "starting_structure": "a calculated one from the Alexandria database"}, "values": {"mean_charges_e": {"Ba": 1.62, "Sr": 1.62, "Ca": 1.64, "Mg": 1.77, "Si": 3.3, "O": -1.65}, "mean_basin_volumes_Å3": {"Ba": 22.6, "Sr": 15.7, "Ca": 12.5, "Mg": 4.5, "Si": 2.8, "O": 14.8}}, "ground_state": {"method": "r²SCAN", "program": "our DFT code", "energy_above_hull_meV_per_atom": 7, "magnetic_order": "none"}, "run_times": {"this_property": ["Our DFT code, r²SCAN single point with Bader charges (28 atoms, 120 k-points): 22 s on 16 vCPUs (AMD EPYC)."]}}